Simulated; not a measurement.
{"formula": "Ca3SiO", "space_group": "Pm-3m", "property": "electric field gradients and quadrupole couplings", "method": {"name": "r²SCAN", "program": "dft", "known_error": "In our tests on 74 crystals, 83 quadrupole couplings of various elements lay typically 10% from the measured ones, and within 25% four times in five, though small ones can be far off."}, "notes": ["The gradients are for atoms at rest. Vzz is the tensor's principal value of largest size. A coupling is the size of eQVzz/h, for the isotope's tabulated quadrupole moment Q (Stone, IAEA, INDC(NDS)-0833, 2021)."], "caution": "The crystal's structure or ground state is in some doubt; see the notes after the results.", "structure": {"cell": {"a": 4.696}, "sites": [["Ca", "3c", 0, 0.5, 0.5], ["Si", "1a", 0, 0, 0], ["O", "1b", 0.5, 0.5, 0.5]], "relaxed_in": "r²SCAN", "starting_structure": "a calculated one from the Open Quantum Materials Database"}, "values": {"sites": {"Ca": {"Vzz_1e21_V_per_m2": -3.89, "asymmetry": 0.0, "Vzz_axis": "along ⟨100⟩ (towards a neighbouring O)", "isotope": "43Ca", "quadrupole_coupling_size_MHz": 3.84, "highest_NQR_line_MHz": 0.822}, "Si": {"Vzz_1e21_V_per_m2": 0.0}, "O": {"Vzz_1e21_V_per_m2": 0.0}}}, "ground_state": {"method": "r²SCAN", "program": "dft", "energy_above_hull_meV_per_atom": 0, "magnetic_order": "none"}, "notes_on_the_results": {"notes": ["Among the atoms of Ca, Vzz lies along 3 different directions.", "The remaining notes are on the crystal's structure and ground state.", "In r²SCAN, a gap as narrow as this crystal's is often half the real one, or less."]}, "run_times": {"this_property": ["r²SCAN single point with electric field gradients (5 atoms, 500 k-points): 3 s on 4 vCPUs (AMD EPYC)."]}}